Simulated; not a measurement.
{"formula": "MoPd6In", "space_group": "P4/mmm", "property": "magnetic moments under pressure", "method": {"name": "r²SCAN, from cells of slightly less and more volume with the shape and atoms relaxed, at 0 K", "program": "dft", "known_error": "In our tests of r²SCAN on three strongly magnetic metals, the net moment's fall with pressure was within 12% of the measured one in two of them, but three times too small in YFe₂, and in 29 crystals whose d ln m/d ln V was 1 or more, another meta-GGA found no magnetic order in half, and typically differed by a factor of two in the rest."}, "notes": ["The remaining notes are on the crystal's structure and ground state.", "r²SCAN can give a metal moments that are too large, or that the real one lacks, and can choose the wrong order."], "values": {"log_moment_slope_with_log_volume": 1.87, "hydrostatic_bulk_modulus_GPa": 183}, "structure": {"cell": {"a": 3.946, "c": 7.931}, "sites": [["Mo", "1a", 0, 0, 0], ["Pd", "1c", 0.5, 0.5, 0], ["Pd", "1d", 0.5, 0.5, 0.5], ["Pd", "4i", 0, 0.5, 0.2386], ["In", "1b", 0, 0, 0.5]], "relaxed_in": "r²SCAN", "starting_structure": "a calculated one from the Alexandria database"}, "ground_state": {"method": "r²SCAN", "program": "dft", "energy_above_hull_meV_per_atom": 28, "magnetic_order": "antiferromagnetic"}, "notes_on_the_results": {"notes": ["With 2% less and more volume (steps of 0.02 in ln V), and the shape and atoms relaxed, in the same magnetic order, the pressure changes by +3.87 and −3.46 GPa, which is a bulk modulus of 183 GPa. Each 1% of volume changes a by 0.33% and c by 0.34%.", "The integral of the spin density's size, which is 0.18 μB per atom, changes by −3.67% when squeezed and by +3.83% when stretched, so d ln m/d ln V is 1.87."]}, "run_times": {"this_property": ["r²SCAN relaxation in a fixed cell, 5 runs (16 atoms, 392 k-points, spin-polarised): from 30 s to 1.8 min (both of those: 3 steps) on 16 vCPUs, summing to 5.1 min."]}}